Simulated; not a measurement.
{"formula": "Mg3Zr12Ti", "space_group": "P4/mmm", "property": "Bader charges", "method": {"name": "r²SCAN, with Bader's analysis of the density", "program": "our DFT code", "known_error": "In our tests on over 100 crystals, our DFT code's and VASP's mean charges of an element differed by 0.01 e in the median, and by about 0.3 e at most, in perchlorates, where our DFT code's match a calculation with all the electrons."}, "notes": ["Sites are numbered by element in the order of the structure's list, and are given only where an element's atoms differ by 0.05 e or more.", "A Bader charge is not an oxidation state: in a salt it's usually smaller, and in an alloy it also counts how the atoms share the space.", "Our own script averages the atoms' charges, and gives any maximum of the density on a bond between two like atoms of a non-metal or metalloid to those atoms.", "Electrons between the atoms, as in an electride, count as an atom's unless the density has a maximum there."], "structure": {"cell": {"a": 4.478, "c": 17.84}, "sites": [["Mg", "1a", 0, 0, 0], ["Mg", "2g", 0, 0, 0.2508], ["Zr", "1c", 0.5, 0.5, 0], ["Zr", "1d", 0.5, 0.5, 0.5], ["Zr", "2h", 0.5, 0.5, 0.2488], ["Zr", "4i", 0, 0.5, 0.1259], ["Zr", "4i", 0, 0.5, 0.3793], ["Ti", "1b", 0, 0, 0.5]], "relaxed_in": "r²SCAN", "starting_structure": "a calculated one from the Alexandria database"}, "values": {"mean_charges_e": {"Mg": 1.41, "Zr": -0.37, "Ti": 0.22}, "charges_of_unlike_sites_e": {"Zr1": -0.46, "Zr2": 0.2, "Zr3": -0.6, "Zr4": -0.48, "Zr5": -0.27}, "mean_basin_volumes_Å3": {"Mg": 6.8, "Zr": 26.6, "Ti": 18.0}}, "ground_state": {"method": "r²SCAN", "program": "our DFT code", "energy_above_hull_meV_per_atom": 60, "magnetic_order": "none"}, "run_times": {"this_property": ["Our DFT code, r²SCAN single point with Bader charges (16 atoms, 676 k-points): 29 s on 16 vCPUs (AMD EPYC)."]}}